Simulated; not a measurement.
{"formula": "LiCrBO3", "space_group": "P-1", "property": "effective masses", "method": {"name": "r²SCAN+U without spin–orbit coupling or phonons, as the bare bands' conductivity masses, averaged over each edge's carriers at 300 K", "program": "The DFT code and BoltzTraP2 26.3.1"}, "notes": ["A carrier's mass is the harmonic mean over directions.", "The distance to the next band is the least at one k-point, among the states within 0.1 eV of the edge.", "The moments are held in their order, which a real crystal may have lost at 300 K. Another order, even of nearly the same energy, can halve or double a heavy mass.", "Values are capped at 50 mₑ. A heavier mass is only rough, and the interpolation's noise can make it far too light.", "These masses can depend strongly on the U, and with the same U two codes differed by a quarter in one of our tests. Real carriers in such a crystal may hop as small polarons, which are left out.", "The remaining notes are on the crystal's structure and ground state.", "In our tests on oxides, the gap in r²SCAN with a U missed measured ones by 0.5 eV on average, and was about as often too wide as too narrow.", "r²SCAN+U can choose the wrong magnetic order, or give one to a crystal that really has none."], "caution": "Some of these results are doubtful; see the notes after them.", "values": {"electron_mass_mₑ": 3.1, "electron_masses_by_direction_mₑ": {"at 18° from c": 1.6, "at 23° from [110]": 3.9, "at 7° from [1−10]": 9.0}, "electron_density_of_states_mass_mₑ": 5.0, "effective_density_of_conduction_states_at_300_K_per_cm3": 2.8e+20, "distance_to_the_next_conduction_band_of_its_spin_eV": 0.1, "hole_mass_mₑ": 5.5, "hole_masses_by_direction_mₑ": {"along a": 2.0, "at 19° from [01−1]": 25, "at 12° from [111]": "over 50"}, "hole_density_of_states_mass_mₑ": 8.7, "effective_density_of_valence_states_at_300_K_per_cm3": 6.4e+20, "distance_to_the_next_valence_band_of_its_spin_eV": 0.01}, "structure": {"cell": {"a": 5.24, "b": 5.24, "c": 5.63, "alpha": 90.98, "beta": 114.83, "gamma": 119.37}, "sites": [["Li", "2i", 0.0377, 0.1101, 0.3028], ["Cr", "2i", 0.3394, 0.7263, 0.2526], ["B", "2i", 0.3184, 0.5791, 0.7438], ["O", "2i", 0.148, 0.6473, 0.8414], ["O", "2i", 0.2546, 0.2915, 0.7068], ["O", "2i", 0.4668, 0.1997, 0.3315]], "relaxed_in": "r²SCAN+U (U = 1 eV on Cr)", "starting_structure": "a calculated one from the Materials Project"}, "ground_state": {"method": "r²SCAN+U", "program": "dft", "energy_above_hull_meV_per_atom": 111, "magnetic_order": "antiferromagnetic"}, "notes_on_the_results": {"notes": ["Holes: 2.05 mₑ along a, 25.3 at 19° from [01−1] and 73 at 12° from [111], with a harmonic mean of 5.54. Their density-of-states mass, with all bands and valleys, is 8.68 mₑ. At the edge's own wavevector, the next band of its spin lies 0.13 eV lower. Among the states within 0.1 eV of the edge, that vertical distance falls to about 0.01 eV.", "The gap of these bands, 2.07 eV, is well under HSE06's, 3.68, but HSE06 can overstate the gaps of such compounds, so either may be the nearer.", "The magnetic cell is twice as large as the crystal's primitive cell. That folds the bands, so the next band can be the same one, brought from another wavevector.", "The remaining notes are on the crystal's structure and ground state.", "Another structure of this formula, one from the Materials Project in space group P-6, lies 9 meV per atom below the crystal.", "The lowest calculated mixture of competing phases rests on the fitted energy of Cr, with which that metal's compounds are usually off by 0.1 eV for each of its atoms, and seldom by over 0.3. Alloys and other metal-rich compounds of Cr are left out in r²SCAN+U, and one of them might lower the mixture."], "on_the_method": {"known_error": "We have no test on magnets or on bands as narrow as its electrons' and holes', whose masses depend strongly on the functional and the U, and whose real carriers often hop as small polarons."}}, "run_times": {"this_property": ["r²SCAN+U single point with band energies, 6 runs (24 atoms, 168 k-points, spin-polarised): from 26 s (bands at 1 k-point) to 1.7 min (bands at 297 k-points) on 16 vCPUs (Intel Xeon), summing to 6.2 min.", "BoltzTraP2, band interpolation and Boltzmann transport (24 atoms, 12 bands, 634 irreducible k-points): 13 s on 4 vCPUs (AMD EPYC).", "Together these used 1.7 vCPU-hours."]}}